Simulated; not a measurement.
{"formula": "PbSn5Br12", "space_group": "C2/m", "property": "electric field gradients and quadrupole couplings", "method": {"name": "r²SCAN+rVV10", "program": "dft", "known_error": "In our tests on 74 crystals, 83 quadrupole couplings of various elements lay typically 10% from the measured ones, and within 25% four times in five, though small ones can be far off."}, "notes": ["The gradients are for atoms at rest. Vzz is the tensor's principal value of largest size. A coupling is the size of eQVzz/h, for the isotope's tabulated quadrupole moment Q (Stone, IAEA, INDC(NDS)-0833, 2021). A site's number counts its element's sites in the structure's order.", "Spin–orbit coupling is left out, which can move the gradients at and beside Pb and Sn. In our tests it moved some heavy elements' by next to nothing, and Bi's in Bi₂Se₃ by over half.", "We haven't compared a gradient at Pb with measurement, so the known error doesn't cover it.", "The remaining notes are on the crystal's structure and ground state.", "Without spin–orbit coupling, the gap in r²SCAN+rVV10 of a halide of Tl or Pb is typically about 10% too narrow.", "With spin–orbit coupling a gap in r²SCAN+rVV10 is usually too narrow, so it needn't be nearer the real one than the gap without."], "caution": "Some of these results are doubtful; see the notes after them.", "structure": {"cell": {"a": 7.49, "b": 12.972, "c": 12.839, "beta": 101.22}, "sites": [["Pb", "2a", 0, 0, 0], ["Sn", "2d", 0, 0.5, 0.5], ["Sn", "4g", 0, 0.3333, 0], ["Sn", "4h", 0, 0.1666, 0.5], ["Br", "4i", 0.1228, 0, 0.3678], ["Br", "4i", 0.2936, 0, 0.8669], ["Br", "8j", 0.1227, 0.3332, 0.3686], ["Br", "8j", 0.2134, 0.169, 0.1331]], "relaxed_in": "r²SCAN+rVV10", "starting_structure": "a calculated one from the Alexandria database"}, "values": {"sites": {"Pb": {"Vzz_1e21_V_per_m2": 5.32, "asymmetry": 0.0}, "Sn1": {"Vzz_1e21_V_per_m2": 2.11, "asymmetry": 0.07}, "Sn2": {"Vzz_1e21_V_per_m2": 1.89, "asymmetry": 0.0}, "Sn3": {"Vzz_1e21_V_per_m2": 2.11, "asymmetry": 0.03}, "Br1": {"Vzz_1e21_V_per_m2": -1.06, "asymmetry": 0.13, "Vzz_axis": "at 56° to its shortest bond (to Sn)", "isotope": "79Br", "quadrupole_coupling_size_MHz": 7.92, "highest_NQR_line_MHz": 3.97}, "Br2": {"Vzz_1e21_V_per_m2": -1.33, "asymmetry": 0.8, "Vzz_axis": "at 74° to its shortest bond (to Sn)", "isotope": "79Br", "quadrupole_coupling_size_MHz": 9.91, "highest_NQR_line_MHz": 5.46}, "Br3": {"Vzz_1e21_V_per_m2": -1.41, "asymmetry": 0.1, "Vzz_axis": "at 56° to its shortest bond (to Sn)", "isotope": "79Br", "quadrupole_coupling_size_MHz": 10.5, "highest_NQR_line_MHz": 5.26}, "Br4": {"Vzz_1e21_V_per_m2": -1.34, "asymmetry": 0.81, "Vzz_axis": "at 74° to its shortest bond (to Sn)", "isotope": "79Br", "quadrupole_coupling_size_MHz": 9.97, "highest_NQR_line_MHz": 5.51}}}, "ground_state": {"method": "r²SCAN+rVV10", "program": "dft", "energy_above_hull_meV_per_atom": 50, "magnetic_order": "none"}, "notes_on_the_results": {"notes": ["By Löwdin's projections, Br2's p orbital along the axis of Vzz holds 1.80 electrons, and the two across it 1.77 each on average; Br3's p orbital along the axis of Vzz holds 1.80 electrons, and the two across it 1.77 each on average; Br4's p orbital along the axis of Vzz holds 1.80 electrons, and the two across it 1.77 each on average. These counts move charge from anions to cations, so they compare only between sites with like neighbours, and to about 0.03 electron. In our tests an imbalance of under 0.2 electron followed the gradient poorly.", "Where the asymmetry is near 1, Vzz's sign and axis say little."]}, "run_times": {"this_property": ["r²SCAN+rVV10 single point with electric field gradients (18 atoms, 63 k-points): 19 s on 16 vCPUs (Intel Xeon).", "r²SCAN+rVV10 single point (18 atoms, 63 k-points): 22 s on 16 vCPUs (Intel Xeon).", "Together these used 11 vCPU-minutes."]}}